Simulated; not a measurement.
{"material": "amorphous SiO₂/largely crystalline HfO₂ with an oxide layer of 75% U and 25% Te", "family": "dipole layers between amorphous silica and largely crystalline hafnia", "design": {"dopant": "Te", "codopant": "U", "share": 75}, "added_cations_1e14_per_cm2": {"Te": 1.81, "U": 5.44}, "method": "Learned potentials made this structure. NEP89 quenched the two films, and PET-MAD relaxed them, and then, with every mass set to 25 u, melted the middle of the stack at 5000 K, held it at 3200 K for 4.5 ps, cooled it to 1400 K in 9 ps and then to 100 K, and relaxed it. r²SCAN at 500 eV (PAW, Γ point, dipole correction) then relaxed it for up to 12 steps, towards 0.12 eV/Å. Atoms tagged 0 stayed where the potentials put them, and those tagged 2 moved as one body. The undoped stacks' and crystalline oxides' values were calculated beforehand in the DFT code, with the same PAW files. A threshold shift is the vacuum step of a blank, which is the same stack with a layer of HfO₂, less this stack's.", "check_against_measurements": "This method missed its check: for six elements, differences between mean shifts were 0.32 V off, where 0.25 was allowed and predicting no change gives 0.44. That supports a large change's direction, and not its size. The other quantities are unchecked. No measured shift was compared for Te. No measured shift was compared for U.", "limits": "There is no silicon channel, gate metal or fixed charge, and the layer was put at the interface by hand. The potentials have no explicit long-range electrostatics. PET-MAD's energies favour large dipoles more than r²SCAN's do, so it probably exaggerates differences between layers. The slab's free faces can set its gap. The melt's height is fixed by an assumed volume for each oxide, which the added thickness mostly repeats.", "note": "This is one small glass. Its step scatters from glass to glass by 0.6 to 1.2 V, depending on the layer, so only the mean of many is a prediction. A state's shares are as the DFT code divides it among the atoms, and another division would give other shares.", "zero_of_the_shifts": "The blank only adds HfO₂ to HfO₂, which should shift nothing, yet its vacuum step lies 0.26 ± 0.05 V from that of the stack with no layer, for an unknown cause. So the zero of these shifts is unsure by about that much, and those from the blank were mostly more negative than the measured ones.", "threshold_shift_of_all_cells_V": {"mean": -0.305, "standard_error": 0.071, "cells": 121, "mean_from_the_stack_with_no_layer": -0.029}, "r2SCAN": {"vacuum_step_hafnia_less_silica_eV": -0.373, "slab_gap_eV": 1.455, "highest_filled_state_shares": {"O": 0.95, "Si": 0.0, "Hf": 0.05, "Te": 0.0, "U": 0.0}, "lowest_empty_state_shares": {"O": 0.09, "Si": 0.0, "Hf": 0.0, "Te": 0.0, "U": 0.91}, "threshold_shift_V": -1.089, "largest_force_left_eV_per_angstrom": 1.77, "dopants": {"Te": {"effective_coordination_number": 3.36, "oxygen_bond_angstrom": 1.905, "share_of_its_oxygens_on_Si": 0.57, "share_of_its_oxygens_on_Hf": 0.43}, "U": {"effective_coordination_number": 3.48, "oxygen_bond_angstrom": 1.93, "share_of_its_oxygens_on_Si": 0.13, "share_of_its_oxygens_on_Hf": 0.52}}, "Si_O_Si_bridges": 44, "oxygens_on_one_Si": 8, "O_O_bonds": 0}, "structure_from_the_learned_potentials": {"cell_angstrom": [10.5, 10.5, 31.0], "elements": "O Si O O O O O O O O O O O Si Si Si O O Si Si O O O O Si Si O Si Si O Si O Si O O O O Si O Si Si O O O Si O O O O O Si O O O O O O O Si O Si O Si O O Si Si Si Si O O O Hf O O Hf Hf O O O O O O O O O O O O Hf O O O Hf O Hf O O O O O O Hf O Hf O O Hf Hf Hf O O Hf O O O Hf Hf O O O O Hf O Hf Hf O Hf O Hf O Hf O O Hf Hf O O O Hf O O O Hf O Te Te O O O U O O U O O U U O U O O O O O O O O O O O O U O", "tags": "011001110001000011001101111100011001001110000010100101100001111000110011111211222221112122211112112122211122112122221122112121221122211222111212111111111111111111111111111111", "positions_angstrom": [[9.02, 7.674, 6.319], [9.072, 9.5, 12.0], [9.489, 6.332, 12.435], [6.569, 7.898, 8.929], [5.704, 0.952, 7.97], [1.164, 5.397, 12.449], [7.498, 4.783, 13.854], [1.957, 9.415, 9.992], [7.184, 9.766, 6.381], [5.627, 4.313, 5.753], [6.888, 3.154, 7.637], [2.325, 1.465, 10.329], [9.786, 10.264, 6.278], [10.114, 6.482, 6.657], [3.222, 9.884, 6.599], [6.782, 3.162, 6.009], [10.346, 9.101, 12.819], [2.583, 5.4, 15.07], [4.653, 4.762, 7.018], [9.652, 3.538, 6.293], [5.709, 6.21, 10.647], [5.358, 6.666, 20.014], [3.261, 10.345, 8.151], [5.544, 2.611, 10.066], [5.904, 4.833, 13.568], [2.132, 7.803, 10.034], [3.403, 7.324, 10.947], [0.102, 5.936, 13.644], [9.175, 4.836, 8.915], [6.327, 1.685, 5.519], [5.993, 0.391, 6.447], [6.792, 10.123, 10.218], [4.849, 7.158, 11.657], [0.166, 2.249, 6.152], [3.303, 5.57, 6.594], [0.887, 2.338, 12.276], [5.41, 5.811, 7.984], [2.508, 6.942, 7.011], [5.435, 8.651, 11.941], [5.126, 2.418, 11.657], [7.677, 8.916, 9.582], [2.224, 7.022, 8.603], [3.272, 8.268, 6.518], [9.987, 6.098, 8.249], [8.67, 9.215, 6.809], [1.891, 0.118, 5.978], [8.612, 8.437, 10.824], [4.352, 3.371, 7.855], [5.382, 7.88, 15.751], [10.084, 5.055, 5.847], [0.534, 0.724, 6.681], [10.009, 4.722, 10.327], [1.067, 7.062, 6.299], [2.355, 0.234, 12.905], [5.763, 3.638, 12.49], [8.748, 9.251, 8.431], [8.274, 3.358, 5.437], [9.363, 3.619, 7.877], [5.638, 2.512, 8.444], [3.578, 2.544, 12.112], [6.319, 10.019, 11.787], [3.76, 3.358, 17.048], [0.107, 5.941, 11.317], [4.597, 10.316, 5.879], [0.81, 0.624, 8.311], [6.348, 6.304, 9.184], [2.326, 1.526, 12.013], [8.751, 3.746, 13.901], [2.168, 0.381, 9.2], [7.698, 5.417, 9.179], [5.094, 6.226, 13.027], [0.741, 7.191, 10.571], [0.255, 7.605, 19.989], [7.638, 5.651, 16.848], [10.061, 3.686, 17.064], [1.959, 0.776, 25.13], [1.904, 10.173, 21.483], [2.016, 6.395, 19.856], [3.708, 7.175, 25.562], [3.708, 9.982, 25.502], [7.207, 9.984, 25.51], [7.21, 1.926, 25.56], [3.709, 4.733, 25.507], [7.228, 8.878, 21.944], [4.121, 1.161, 18.477], [3.691, 3.634, 21.87], [8.949, 4.779, 23.554], [1.26, 2.128, 15.428], [8.957, 7.501, 23.746], [8.958, 0.779, 25.132], [5.457, 10.027, 23.549], [5.839, 9.397, 19.777], [4.147, 1.035, 21.394], [5.753, 10.406, 21.514], [0.253, 8.855, 21.897], [1.959, 6.027, 25.134], [6.69, 2.922, 17.293], [10.215, 6.825, 18.163], [8.948, 10.028, 23.548], [1.82, 8.913, 19.922], [7.206, 4.735, 25.516], [5.458, 4.779, 23.553], [5.46, 0.778, 25.134], [0.359, 9.941, 15.399], [5.445, 5.048, 21.432], [3.668, 8.913, 21.837], [3.708, 1.923, 25.56], [0.209, 3.364, 24.034], [2.748, 1.716, 16.829], [1.878, 5.032, 21.419], [1.956, 4.775, 23.552], [6.69, 10.074, 16.707], [3.71, 8.613, 24.031], [1.959, 2.248, 23.743], [5.459, 7.5, 23.749], [1.956, 10.024, 23.547], [3.562, 7.596, 20.271], [8.737, 4.869, 21.411], [0.206, 9.983, 25.5], [0.209, 7.175, 25.56], [7.377, 0.921, 21.436], [0.0, 6.112, 21.334], [0.209, 8.612, 24.03], [0.182, 0.881, 21.737], [7.209, 3.369, 24.037], [9.0, 10.251, 21.377], [7.21, 7.177, 25.563], [3.709, 3.364, 24.034], [0.192, 3.611, 21.874], [9.185, 5.188, 18.053], [0.21, 1.924, 25.559], [8.957, 6.029, 25.137], [5.461, 2.251, 23.748], [7.128, 3.72, 21.886], [7.144, 7.632, 20.298], [5.46, 6.028, 25.138], [8.959, 2.252, 23.746], [0.207, 4.733, 25.505], [2.035, 1.186, 20.162], [3.725, 2.473, 20.116], [1.951, 3.647, 19.883], [1.958, 7.498, 23.744], [9.483, 0.43, 11.214], [7.208, 8.618, 24.034], [2.632, 8.105, 15.995], [10.089, 1.949, 16.318], [9.908, 2.253, 11.113], [7.647, 9.886, 12.723], [4.577, 5.877, 17.414], [8.768, 3.086, 12.355], [1.492, 9.059, 14.28], [5.256, 4.812, 15.052], [10.011, 4.628, 14.375], [5.589, 4.328, 17.388], [5.586, 0.922, 12.105], [8.146, 5.923, 19.65], [5.014, 9.82, 17.602], [0.284, 2.261, 19.958], [8.757, 2.478, 14.883], [7.576, 7.819, 16.343], [2.853, 8.01, 13.494], [9.398, 0.95, 19.613], [8.96, 8.676, 19.997], [9.352, 3.804, 19.66], [8.13, 7.822, 14.675], [5.156, 3.896, 19.662], [0.469, 7.122, 14.618], [3.81, 8.587, 18.338], [1.062, 1.649, 17.942], [3.634, 6.131, 21.75], [6.991, 7.876, 18.071], [3.725, 0.14, 16.12], [3.8, 6.692, 15.317], [7.154, 6.243, 21.824]]}, "structure_after_r2SCAN": {"cell_angstrom": [10.5, 10.5, 31.0], "elements": "O Si O O O O O O O O O O O Si Si Si O O Si Si O O O O Si Si O Si Si O Si O Si O O O O Si O Si Si O O O Si O O O O O Si O O O O O O O Si O Si O Si O O Si Si Si Si O O O Hf O O Hf Hf O O O O O O O O O O O O Hf O O O Hf O Hf O O O O O O Hf O Hf O O Hf Hf Hf O O Hf O O O Hf Hf O O O O Hf O Hf Hf O Hf O Hf O Hf O O Hf Hf O O O Hf O O O Hf O Te Te O O O U O O U O O U U O U O O O O O O O O O O O O U O", "tags": "011001110001000011001101111100011001001110000010100101100001111000110011111211222221112122211112112122211122112122221122112121221122211222111212111111111111111111111111111111", "positions_angstrom": [[9.02, 7.674, 6.319], [9.013, 9.491, 12.042], [9.4, 6.321, 12.425], [6.569, 7.898, 8.929], [5.704, 0.952, 7.97], [1.059, 5.363, 12.482], [7.29, 4.876, 13.862], [1.939, 9.404, 9.977], [7.184, 9.766, 6.381], [5.627, 4.313, 5.753], [6.888, 3.154, 7.637], [2.295, 1.448, 10.341], [9.786, 10.264, 6.278], [10.114, 6.482, 6.657], [3.222, 9.884, 6.599], [6.782, 3.162, 6.009], [10.247, 9.106, 12.92], [2.234, 5.13, 14.893], [4.653, 4.762, 7.018], [9.652, 3.538, 6.293], [5.676, 6.208, 10.633], [4.142, 5.992, 20.088], [3.261, 10.345, 8.151], [5.498, 2.569, 10.064], [5.706, 4.754, 13.581], [2.089, 7.792, 10.039], [3.339, 7.304, 10.964], [-0.026, 5.889, 13.671], [9.175, 4.836, 8.915], [6.327, 1.685, 5.519], [5.993, 0.391, 6.447], [6.763, 10.106, 10.228], [4.788, 7.124, 11.647], [0.166, 2.249, 6.152], [3.303, 5.57, 6.594], [0.804, 2.388, 12.209], [5.41, 5.811, 7.984], [2.508, 6.942, 7.011], [5.388, 8.606, 11.939], [5.048, 2.368, 11.651], [7.673, 8.919, 9.588], [2.224, 7.022, 8.603], [3.272, 8.268, 6.518], [9.987, 6.098, 8.249], [8.67, 9.215, 6.809], [1.891, 0.118, 5.978], [8.599, 8.442, 10.833], [4.352, 3.371, 7.855], [5.021, 7.507, 15.808], [10.084, 5.055, 5.847], [0.534, 0.724, 6.681], [10.001, 4.714, 10.322], [1.067, 7.062, 6.299], [2.18, 0.273, 12.958], [5.709, 3.582, 12.465], [8.748, 9.251, 8.431], [8.274, 3.358, 5.437], [9.363, 3.619, 7.877], [5.638, 2.512, 8.444], [3.51, 2.513, 12.132], [6.26, 9.977, 11.788], [3.298, 2.825, 16.957], [0.048, 5.938, 11.337], [4.597, 10.316, 5.879], [0.81, 0.624, 8.311], [6.348, 6.304, 9.184], [2.225, 1.532, 12.022], [8.512, 3.801, 13.886], [2.168, 0.381, 9.2], [7.698, 5.417, 9.179], [4.921, 6.146, 12.996], [0.7, 7.176, 10.579], [-0.96, 7.136, 20.203], [6.617, 5.422, 16.991], [9.108, 3.421, 17.14], [0.719, 0.222, 25.291], [0.734, 9.662, 21.647], [0.767, 5.905, 20.01], [2.468, 6.62, 25.723], [2.468, 9.428, 25.664], [5.967, 9.429, 25.671], [5.97, 1.371, 25.722], [2.469, 4.178, 25.669], [5.982, 8.33, 22.109], [2.891, 0.639, 18.604], [2.516, 3.056, 22.033], [7.709, 4.225, 23.715], [0.503, 2.061, 15.518], [7.718, 6.946, 23.908], [7.718, 0.224, 25.294], [4.217, 9.473, 23.71], [4.342, 8.621, 20.068], [2.792, 0.397, 21.583], [4.449, 9.789, 21.689], [-0.98, 8.316, 22.032], [0.719, 5.472, 25.296], [6.233, 3.076, 17.969], [8.739, 6.486, 18.269], [7.708, 9.473, 23.71], [0.628, 8.409, 20.107], [5.967, 4.18, 25.677], [4.218, 4.224, 23.714], [4.22, 0.223, 25.295], [0.141, 9.822, 15.525], [4.211, 4.442, 21.581], [2.421, 8.322, 22.036], [2.468, 1.368, 25.721], [-1.03, 2.809, 24.196], [1.907, 1.413, 16.896], [0.63, 4.517, 21.574], [0.716, 4.22, 23.713], [5.331, 9.895, 17.21], [2.471, 8.058, 24.193], [0.72, 1.694, 23.904], [4.219, 6.945, 23.91], [0.716, 9.469, 23.708], [2.401, 7.067, 20.42], [7.508, 4.286, 21.575], [-1.034, 9.428, 25.661], [-1.03, 6.62, 25.721], [6.066, 0.317, 21.447], [-1.267, 5.586, 21.444], [-1.031, 8.057, 24.192], [-1.05, 0.357, 21.835], [5.969, 2.814, 24.198], [7.735, 9.725, 21.528], [5.97, 6.622, 25.724], [2.47, 2.809, 24.195], [-1.025, 3.089, 22.023], [7.99, 4.621, 18.225], [-1.03, 1.369, 25.72], [7.717, 5.475, 25.299], [4.221, 1.696, 23.91], [5.906, 3.142, 22.025], [5.878, 7.049, 20.495], [4.22, 5.474, 25.3], [7.719, 1.697, 23.908], [-1.032, 4.179, 25.667], [0.804, 0.614, 20.234], [2.5, 1.901, 20.297], [0.789, 3.116, 20.068], [0.719, 6.943, 23.906], [9.414, 0.438, 11.283], [5.968, 8.063, 24.196], [2.461, 7.821, 16.106], [9.324, 1.74, 16.3], [9.773, 2.258, 11.143], [7.573, 9.846, 12.744], [3.544, 5.487, 17.332], [8.664, 3.164, 12.336], [1.372, 9.082, 14.413], [4.9, 4.598, 14.978], [9.8, 4.612, 14.4], [4.73, 4.101, 17.697], [5.501, 0.869, 12.094], [6.827, 5.282, 19.786], [3.776, 9.18, 17.706], [-0.899, 1.704, 20.077], [8.234, 2.512, 14.799], [6.97, 7.529, 16.9], [2.725, 8.043, 13.584], [8.231, 0.397, 19.681], [7.693, 8.145, 20.172], [8.215, 3.246, 19.81], [7.892, 7.618, 15.428], [3.923, 3.313, 19.786], [0.383, 7.102, 14.592], [2.486, 8.104, 18.458], [0.069, 1.382, 17.966], [2.415, 5.579, 21.862], [5.817, 7.51, 18.325], [2.732, -0.154, 16.084], [3.456, 6.403, 15.167], [5.918, 5.677, 21.998]]}, "run_times": ["melt and quench of 2 cells with the learned potential PET-MAD, 64 runs (174 atoms): 2,227 to 6,177 s each on 4 vCPUs (AMD EPYC, Intel Xeon).", "r²SCAN relaxation, 127 runs (174 atoms): 573 to 6,241 s each on 16 vCPUs (AMD EPYC, Intel Xeon).", "HSE06 single point, 4 runs (174 atoms): 844 to 1,177 s each on 16 vCPUs (AMD EPYC)."]}